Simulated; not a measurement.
{"formula": "Sr4Ti3O10", "space_group": "I4/mmm", "property": "lattice thermal conductivity", "of": {"temperature_K": 600}, "method": {"name": "the phonons' Boltzmann equation by relaxation times, with three-phonon and isotope scattering, and wave-like tunnelling between branches, on forces from r²SCAN", "program": "The DFT code and phono3py 4.13, with our own scripts for the force constants", "known_error": "In our tests near 300 K, some in PBEsol, crystals that were too anharmonic for this method or had imaginary modes came out at 0.3 to 4 times the measured value."}, "notes": ["The crystal is taken as perfectly ordered, and any mixing of its elements on one kind of site, as in a solid solution, would usually lower the conductivity, and greatly if their masses differ widely.", "Wavevectors q are in the reciprocal axes of the conventional cell.", "The remaining notes are on the crystal's structure and ground state.", "The gap in r²SCAN is typically 20 to 30% too narrow, by our tests."], "caution": "Some of these results are doubtful; see the notes after them.", "values": {"conductivity_W_per_m_K": null}, "structure": {"cell": {"a": 3.905, "c": 28.146}, "sites": [["Sr", "4e", 0, 0, 0.2976], ["Sr", "4e", 0, 0, 0.4315], ["Ti", "2a", 0, 0, 0], ["Ti", "4e", 0, 0, 0.1401], ["O", "4c", 0, 0.5, 0], ["O", "4e", 0, 0, 0.0694], ["O", "4e", 0, 0, 0.2093], ["O", "8g", 0, 0.5, 0.1389]], "relaxed_in": "r²SCAN", "starting_structure": "a calculated one from the Materials Project"}, "ground_state": {"method": "r²SCAN", "program": "dft", "energy_above_hull_meV_per_atom": 0, "magnetic_order": "none"}, "notes_on_the_results": {"notes": ["The conductivity isn't settled, since the fitted force constants give imaginary phonons, among them one of 7i cm⁻¹ at q = (1/2, 1/2, 0) (in the Brillouin zone of I4/mmm), with 100% of its kinetic energy on O, which may be the fit's error or a real instability.", "With the imaginary modes simply left out, phono3py gives 3.1 W/(m K) at 600 K, as a mean over directions, with principal values from 1.9 to 3.6. That is by relaxation times and tunnelling, and without four-phonon scattering. It may be far off, and counts as no value. In our test in DFT, five real crystals with modes of up to 110i cm⁻¹ came out at 0.3 to 1.9 times their measured conductivities.", "In its harmonic spectrum, by frozen waves, a mode at Γ or on the zone's boundary is too soft, beside the calculation's noise, to be sure of its frequency or that it's real."]}, "run_times": {"this_property": ["Drawing of randomly displaced supercells: 1 s on 4 vCPUs (Intel Xeon).", "r²SCAN single point, 50 runs: from 10 s (85 atoms, 3 k-points) to 51 s (85 atoms, 4 k-points) on 16 vCPUs, summing to 15 min.", "r²SCAN single point, 22 runs: from 15 s (51 atoms, 4 k-points) to 61 s (68 atoms, 4 k-points) on 4 vCPUs, summing to 10 min.", "r²SCAN DFPT permittivity and Born charges with their ground state (17 atoms, 81 k-points, 200-point k-mesh for the field's response in a reduced basis): 2.3 min on 16 vCPUs (AMD EPYC).", "phono3py, harmonic phonons, after a fit of force constants to given forces (17 atoms, 486 q-points): 83 s on 16 vCPUs (Intel Xeon).", "phono3py, phonon Boltzmann transport by relaxation times with three-phonon scattering, after a fit of force constants to given forces (17 atoms, 486 q-points): 5.3 min on 16 vCPUs (Intel Xeon).", "Together these used 7.2 vCPU-hours."]}}